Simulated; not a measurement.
{"property": "XPS core-level shifts at a defect", "host": "silicon", "formula": "Si", "space_group": "Fd-3m", "defect": "Al on a site of Si next to an interstitial O", "symbol": "Al_Si–O_i(+1)", "charge": 1, "series": ["Core-level shifts of O in silicon", "Core-level shifts of Al in silicon", "Core-level shifts of the host's atoms around a guest on a site of Si next to an interstitial O in silicon"], "method": "Every value is calculated by DFT, and not measured, in the plane-wave PAW program VASP 6.6.1. The cell has 216 sites, on a lattice from r²SCAN in our DFT code, with one mean-value k-point, a cutoff of 410 eV and the PAW files Al_GW, O and Si_GW. The start is the lowest state of this charge in an earlier search of many sites, shapes and spins, in r²SCAN and HSE06. Its relaxation is in the meta-GGA r²SCAN, as a closed shell. That state's bonds, charges and core levels are used to choose at most three atoms, within 5.5 Å of the defect. On that structure, r²SCAN, the screened hybrid HSE06 and the GGA PBEsol give each one's binding energy as the difference of two total energies (ΔSCF), without and with a whole core hole. Its electron leaves the cell, the valence electrons relax, and the atoms and the other core electrons are held. The hole has no spin, and there is no spin–orbit coupling. Such an energy holds a constant of the PAW file, so only its shift is given, from a reference in the same supercell. Our own code aligns each cell with the perfect one by its far atoms' core levels, and takes out the potential of a charged defect's images, as Kumagai and Oba's point charges (Phys. Rev. B 89, 195205) in the crystal's calculated static permittivity. The warm-ups start from neutral atoms' density, which in a charged cell draws a harmless warning from VASP's mixer (BRMIX).", "definitions": "A positive shift is to a higher binding energy. It's that between two peaks of one sample, with one Fermi level, in the limit of few defects. A defect that moves the Fermi level also moves all the peaks together, which isn't counted. A charged defect's own potential is counted, with no screening by free carriers or by a nearby defect of the other sign. The initial-state part is from the Kohn–Sham core level in the ground state, and the screening part is the rest, which is negative where the electrons screen the hole better than at the reference. The final state is the one that an SCF with a closed shell reached, and there are no satellites, widths or intensities. Few atoms lie beside a dilute defect, so a shift doesn't show that its peak could be seen. A small v is a vacancy.", "lab_check": "This method missed its lab check, whose mark was a mean miss of 25%. On 36 shifts of a host's atom with one or two known bonds changed, r²SCAN's mean miss was 0.63 eV, or 56% of the measured shifts' mean size (59% in HSE06 and 52% in PBEsol). Of the 34 that were measured at 0.3 eV or more, it gave 33 the right sign and 1 almost no shift, but it gave the smaller shift of Si–H in silicon the wrong sign. All are lines of O, C, Si, Ge or As, so no metal's line was checked, and none was measured at a lone defect in a bulk crystal. They are of the same bond at a surface, at an interface or in a film, where its strain, screening and charge differ. Our shift was too large in 13 of the 14 where our defect was charged (mostly O–H), and too small in 15 of the 22 where it was neutral. On 6 shifts between two forms of a guest, mostly in heavily doped or implanted samples, r²SCAN's mean miss was 2.55 eV (89%), with every sign right. Most of that miss is from two shifts in SiO₂ between forms of opposite charge, which it made about 2.5 times too large.", "known_error": "In our tests in r²SCAN, a cell about twice as large moved 35 shifts at 16 charged defects by a mean 0.02 eV (1.5% of their mean size) and at most 0.08, and 12 shifts at 6 neutral ones by a mean 0.04 eV (6%) and at most 0.15, at a deep defect in silicon. A cutoff of 600 eV with harder PAW files for the light elements moved 20 shifts by a mean 0.01 eV (0.7%). Like atoms' core levels in the perfect cells differ by up to 0.04 eV, and mostly by under 0.01, so a shift of under 0.1 eV means little. Searching 61 defects again, with three times the random moves, found a lower state at 7 of their 183 stable charges (4%).", "notes": ["With one k-point, atoms that should be alike beside a deep defect in silicon can differ in their places and shifts, and the most shifted of them is the one given. ", "In our tests on a few gas molecules, the frozen core of this PAW file for Al put two Al 2p shifts a mean 0.15 eV (12%) off all-electron ΔSCF's in PySCF.", "In our tests on a few gas molecules, the frozen core of this PAW file for Si made Si 2p shifts about 10% larger than all-electron ΔSCF's in PySCF with bonds to F or Cl, and about 20% with bonds to O."], "lines": [{"line": "O 1s", "atom": "O1", "which": "the defect's own O", "neighbours_in_r²SCAN": "1 Al at 1.79 Å and 2 Si at 1.81 Å", "against": "the line of O_i(0) in the same crystal", "shift_eV": {"r²SCAN": 1.6, "HSE06": 1.71, "PBEsol": 1.44}, "agreement_between_methods": "The three methods agree on the sign. They span 0.27 eV, or 17% of their mean size.", "parts_in_r²SCAN_eV": {"initial_state": 2.03, "screening": -0.43}, "alignment_and_images_included_in_r²SCAN_eV": 0.21, "reference_sites_in_r²SCAN": [{"neighbours": "2 Si at 1.61 Å"}]}, {"line": "Al 2p", "atom": "Al2", "which": "the defect's own Al", "neighbours_in_r²SCAN": "1 O at 1.79 Å and 2 Si at 2.34 Å", "against": "the line of Al_Si(-1) in the same crystal", "note": "With the hole the far atoms feel only part of the charge that they do of a hole in the perfect crystal (75% in r²SCAN and 68% in PBEsol). So some charge may have fallen towards that hole, or another final state may lie close by, and this shift is less sure.", "shift_eV": {"r²SCAN": 2.36, "HSE06": 2.48, "PBEsol": 2.1}, "agreement_between_methods": "The three methods agree on the sign. They span 0.38 eV, or 16% of their mean size.", "parts_in_r²SCAN_eV": {"initial_state": 2.17, "screening": 0.19}, "alignment_and_images_included_in_r²SCAN_eV": 0.44, "reference_sites_in_r²SCAN": [{"neighbours": "4 Si at 2.41 to 2.42 Å"}]}, {"line": "Si 2p", "atom": "Si4", "which": "the Si whose bonds the defect changes most, or one of several such, which is on or near a site of its own, 1.8 Å from the nearest part of the defect", "neighbours_in_r²SCAN": "1 O at 1.81 Å and 3 Si at 2.33 to 2.48 Å", "against": "the line of Si in the perfect crystal", "shift_eV": {"r²SCAN": 1.6, "HSE06": 1.68, "PBEsol": 1.42}, "agreement_between_methods": "The three methods agree on the sign. They span 0.26 eV, or 17% of their mean size.", "parts_in_r²SCAN_eV": {"initial_state": 1.52, "screening": 0.08}, "alignment_and_images_included_in_r²SCAN_eV": 0.22, "reference_sites_in_r²SCAN": [{"neighbours": "4 Si at 2.36 Å"}]}], "structure_in_r²SCAN": {"shape": "One O lies between the sites, with 1 Al at 1.79 Å and 2 Si at 1.81 Å. One Al lies 0.67 Å from a 4-fold site of Si, with 1 O at 1.79 Å and 4 Si at 2.34 to 2.90 Å. Those two atoms are 1.79 Å apart.", "largest_force_eV_per_Å": 0.02, "triplet_above_the_closed_shell_at_this_structure_and_k_point_eV": 0.96, "nearest_and_most_shifted_atoms": {"columns": "atom, x, y and z (Å from the defect's middle), and initial-state shift (eV; Al 2p, O 1s and Si 2p) from its own site in the perfect crystal, or for one of the defect's own atoms from its reference", "rows": ["O1 -0.001 0.005 -0.897 +2.03", "Al2 0.001 -0.005 0.897 +2.17", "Si3 -1.233 1.234 -1.411 +1.52", "Si4 1.228 -1.226 -1.413 +1.52", "Si5 -1.538 -1.534 1.778 -0.13", "Si6 1.534 1.538 1.775 -0.10", "Si7 -2.768 -0.066 -2.580 +0.27", "Si8 0.066 2.772 -2.581 +0.27", "Si9 2.767 0.072 -2.582 +0.27", "Si10 -0.073 -2.763 -2.581 +0.27", "Si11 -0.029 -2.779 3.051 +0.22", "Si12 2.777 0.027 3.050 +0.23", "Si13 -2.784 -0.023 3.050 +0.22", "Si14 0.021 2.781 3.049 +0.23", "Si15 1.392 1.398 -3.949 +0.24", "Si16 -1.399 -1.393 -3.951 +0.24", "Si17 2.541 -2.542 0.223 +0.66", "Si18 -2.549 2.548 0.222 +0.65", "Si19 1.373 4.099 -1.134 +0.29", "Si20 4.094 1.379 -1.134 +0.29", "Si21 -4.098 -1.373 -1.132 +0.29", "Si22 -1.379 -4.093 -1.133 +0.29"]}, "references": {"Al_Si(-1)": "One Al lies on a 4-fold site of Si, with 4 Si at 2.41 to 2.42 Å.", "O_i(0)": "One O lies between the sites, with 2 Si at 1.61 Å. Of the host's other atoms, these have drawn apart: Si–Si from 2.36 to 3.21 Å."}, "primitive_cell_Å": ["0.0000 2.7221 -2.7221", "-2.7221 -2.7221 0.0000", "0.0000 2.7221 2.7221"], "supercell_matrix": [[-3, -6, -3], [-3, 0, 3], [-3, 0, -3]], "nearest_image_Å": 16.3}, "run_times": ["r²SCAN relaxation in VASP, with core levels and a triplet's single point, 2 runs (216 to 217 atoms): 1,651 to 3,955 s each on 16 vCPUs (AMD EPYC).", "r²SCAN relaxation of the perfect cell in VASP, with core levels and Bader charges (216 atoms): 645 s on 16 vCPUs (AMD EPYC).", "r²SCAN relaxation in VASP, with core levels, a triplet's single point and Bader charges (217 atoms): 2,161 s on 16 vCPUs (AMD EPYC).", "r²SCAN single point in VASP, and its Bader charges in critic2 (216 atoms): 600 s on 16 vCPUs (AMD EPYC).", "r²SCAN single points without a core hole and with each, in VASP, from a semilocal warm-up, 4 runs (216 to 217 atoms): 970 to 2,327 s each on 16 vCPUs (AMD EPYC).", "HSE06 single point without a core hole, in VASP, from a semilocal warm-up, 4 runs (216 to 217 atoms): 1,399 to 2,515 s each on 16 vCPUs (AMD EPYC).", "HSE06 single point with a core hole, in VASP, from a semilocal warm-up, 6 runs (216 to 217 atoms): 1,311 to 2,177 s each on 16 vCPUs (AMD EPYC, Intel Xeon).", "PBEsol single points without a core hole and with each, in VASP, from a semilocal warm-up, 4 runs (216 to 217 atoms): 401 to 901 s each on 16 vCPUs (AMD EPYC).", "PBEsol single point without a core hole, in VASP, from a semilocal warm-up (216 atoms): 205 s on 16 vCPUs (AMD EPYC)."]}